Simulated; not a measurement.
{"fragment": "CH2C", "formula": "C2H2", "face": "PtSi(011)", "about": "Part of a network of reactions for the thermal atomic layer deposition of PtSi on itself. The slab was cut from the crystal at rev-vdW-DF2's lattice (a = 5.657, b = 3.626, c = 5.967 Å), and is 8.2 Å thick, with its lowest 50% of atoms held and Si outermost. In rev-vdW-DF2 it had the lowest surface energy of 37 endings of 9 low-index faces that aren't polar, each in its smallest cell, at chemical potentials midway between those of the film's equilibria with its two neighbouring solids. In rev-vdW-DF2's tests of this slab with Cl, CO and an adatom, a finer k-mesh than the energies' moved an energy of adsorption by up to 0.02 eV (1.4%), and more held layers by 0.11 eV (9.7%), where the percentages are of those energies' mean size.", "method": "Plane-wave PAW DFT. rev-vdW-DF2 made the structures and vibrations, from starts that learned potentials proposed, and r²SCAN+rVV10, optB88-vdW and RPBE are single points on those structures. optB88-vdW is close kin to rev-vdW-DF2, so their agreement shows little, and RPBE has no dispersion, so it binds large fragments too weakly. A star marks what is adsorbed. Each fragment is alone in its cell on a clean face, where a film that grows is crowded and rough. Energies are electronic, with no zero-point energy unless they say so. The slab is Pt48Si48, with its lowest 48 atoms held, in a cell of 1.58 nm² by 25 Å, with a dipole correction. Its k-mesh is 2×2 shifted for structures and 2×2 shifted for energies, which are extrapolated from a Gaussian smearing of 0.2 eV. Each energy had a search for lower electronic states. rev-vdW-DF2's also tested for a magnet, and the other methods have spin only where it found one. Free molecules and solids were relaxed in rev-vdW-DF2 too, in cells and meshes of their own, and each method has one cutoff for them and the slab. Atoms count as bonded within 1.22 times the sum of their covalent radii plus 0.1 Å, and hollows of different stacking aren't told apart. Wavenumbers are with the slab held still, so by the reduced mass the stretch of a bond to one of its atoms is too low, by up to about half where that atom is much the lighter.", "search": "The learned potential PET-MAD relaxed 40 starts, which were made by docking it at random sites. It then tried 16 changes to the lowest. Another learned potential relaxed 96 more starts. DFT relaxed 5 of the proposed structures.", "known_errors": ["Against 9 binding energies of H, O and small molecules on Ru, Rh and Ir, derived from measurements, the mean absolute error was 0.33 eV (29% of the mean size) in rev-vdW-DF2, 0.49 (43%) in r²SCAN+rVV10, 0.33 (29%) in optB88-vdW and 0.29 (25%) in RPBE. In rev-vdW-DF2, all of them were too strong. RPBE's error is mostly that of NH₃ and two alkanes, which it binds too weakly or not at all. In rev-vdW-DF2, 7 differences between them of over 0.2 eV (0.61 on average) were 25% off, and 100% had the right sign. So rev-vdW-DF2 missed our pass mark (0.2 eV and 25%, with differences under 50% off and 85% right in sign). Trends between faces are barely tested. No measured case had a halogen, a precursor or a large ligand, or was on Mo or a compound.", "A random 75 early fragments were searched again, about three times as hard and from another seed. In rev-vdW-DF2 that found a state over 0.1 eV lower (3% of a mean formation energy) in 6 of them, by at most 0.8 eV. The larger ones among them had had about 50 to 65 starts on PET-MAD, where later ones have 112."], "formation_energy_eV": {"reaction": "2 CH4(g) → CH2C* + 3 H2(g)", "rev-vdW-DF2": 3.06, "r²SCAN+rVV10": 3.24, "optB88-vdW": 2.97, "RPBE": 3.42, "range": "0.45 eV, 14% of their mean size (0.27 eV without RPBE)", "signs": "agree"}, "in_rev-vdW-DF2": {"bonded": "C to 2 Si", "bonds_to_the_slab_Å": {"C1–Si(s)": [1.91, 1.93]}, "own_bonds_Å": {"C1–C2": 1.34, "C2–H3": 1.09, "C2–H4": 1.09}, "bader_charge_e": -1.22, "bader_charges_e": {"C1": -1.27, "C2": -0.03, "H3": 0.04, "H4": 0.04}, "work_function_eV": {"clean": 5.07, "with_it": 4.82}, "largest_move_of_a_slab_atom_Å": 1.03, "wavenumbers_cm-1": "66 172 365 406 478 554 887 1017 1373 1554 3018 3093", "poses_and_their_eV_above_it_on_the_structures_mesh": [["C to 2 Si", 0.0], ["C to 1 Pt and 1 Si", 0.03], ["C to 1 Pt and 1 Si", 0.08], ["C to 2 Pt and 2 Si; C to 1 Si", 0.42]], "structure_Å": "C1 0.00 0.00 1.48; C2 0.18 -0.35 2.76; H3 -0.13 -1.32 3.15; H4 0.66 0.32 3.48; Si(s) 0.43 1.53 0.39; Si(s) -0.80 -0.84 -0.03"}, "notes_on_the_results": {"doubts": ["It moves an atom of the slab by 1.03 Å, so it doesn't simply lie on the face as that was cut."]}, "run_times": ["a search for a fragment's poses with the learned potential PET-MAD (100 atoms): 173 s on 16 vCPUs (AMD EPYC).", "relaxations with a learned potential, and not DFT (100 atoms): 12 s on one shared H100.", "rev-vdW-DF2 relaxation of a slab, 6 runs (96 to 100 atoms): 43 to 439 s each on 16 vCPUs (AMD EPYC, Intel Xeon).", "rev-vdW-DF2 single point on a slab, with a search for lower electronic states, 4 runs (96 to 100 atoms): 25 to 616 s each on 16 vCPUs (AMD EPYC, Intel Xeon).", "r²SCAN+rVV10 single point on a slab, with a search for lower electronic states, 2 runs (96 to 100 atoms): 137 to 161 s each on 16 vCPUs (AMD EPYC).", "optB88-vdW single point on a slab, with a search for lower electronic states, 2 runs (96 to 100 atoms): 42 to 91 s each on 16 vCPUs (AMD EPYC, Intel Xeon).", "RPBE single point on a slab, with a search for lower electronic states, 2 runs (96 to 100 atoms): 25 to 28 s each on 16 vCPUs (AMD EPYC).", "rev-vdW-DF2 force constants of an adsorbate by finite differences in the DFT code (100 atoms): 1,065 s on 16 vCPUs (Intel Xeon)."]}